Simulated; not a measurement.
{"formula": "RaNiH6", "space_group": "R-3m", "property": "band gap", "method": {"name": "HSE06, without phonons or spin–orbit coupling, but for the values that name the coupling", "program": "dft", "known_error": "In our tests on eight compounds of Cr, Fe, Co or Ni without moments, HSE06's gap was always wider than the measured one, by 0.5 to 2.3 eV, about as much as it lay above plain r²SCAN's."}, "notes": ["The change that spin–orbit coupling makes to the gap is from HSE06 made self-consistent with it.", "Coordinates of k are in the reciprocal axes of the conventional cell.", "The remaining notes are on the crystal's structure and ground state.", "Nearly all the compounds of Ra from which the hull is built are copies of like elements' compounds, so a missing competing phase is likelier than usual."], "structure": {"cell": {"a": 5.12, "c": 12.548}, "sites": [["Ra", "3a", 0, 0, 0], ["Ni", "3b", 0, 0, 0.5], ["H", "18h", 0.1392, 0.8608, 0.4337]], "relaxed_in": "r²SCAN", "starting_structure": "a guess, made by putting other elements into another crystal's structure, with its cell estimated from like compounds, by learned potentials and a fit to DFT's volumes"}, "values": {"band_gap_eV": 3.43, "gap_type": "indirect", "valence_top_at": "Γ", "conduction_bottom_at": "zone-boundary point k = (0, 0.5, 1)", "least_direct_gap_eV": 3.6, "least_direct_gap_at": "zone-boundary point k = (0, 0.5, 1)", "band_gap_with_spin_orbit_eV": 3.41, "least_direct_gap_with_spin_orbit_eV": 3.54}, "ground_state": {"method": "r²SCAN", "program": "dft", "energy_above_hull_meV_per_atom": 0, "band_gap_eV": 2.85, "band_gap_with_spin_orbit_eV": 2.83, "magnetic_order": "none"}, "run_times": {"this_property": ["HSE06 single point with band energies, 2 runs (8 atoms, bands at 1 k-point): 7 s (98 k-points) and 8 s (50 k-points) on 16 vCPUs.", "HSE06+SOC single point with band energies (8 atoms, 50 k-points, bands at 1 k-point): 2.6 min on 16 vCPUs (Intel Xeon).", "Together these used 46 vCPU-minutes."]}}